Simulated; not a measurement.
{"property": "capture of carriers at a defect's level", "host": "monoclinic HfO₂", "formula": "HfO2", "space_group": "P2_1/c", "defect": "La on a site of Hf next to a vacancy of O", "symbol": "La_Hf–v_O", "level": "(-1/-2)", "lies_on": "site 2 of O's 2 kinds (3 Hf at a mean 2.08 Å in the crystal)", "series": ["Capture at the levels of La_Hf–v_O in monoclinic HfO₂", "Capture at the (-1/-2) level of La_Hf in monoclinic HfO₂, alone and with a neighbouring defect", "Capture at the (-1/-2) level of v_O in monoclinic HfO₂, alone and with a neighbouring defect"], "method": "Every value is calculated by DFT, and not measured, in our plane-wave PAW DFT code. Each is under its method's name: the screened hybrid HSE06; DD-r²SCAN, which is r²SCAN with a share of 1/ε∞ = 0.22 of unscreened exact exchange; the middle-range hybrid HISS; or plain r²SCAN, whose gap is too narrow. The cell has 144 sites, on r²SCAN's lattice, with one mean-value k-point and smooth cutoffs centred on 510 eV (HSE06 and HISS) and 540 eV (DD-r²SCAN and r²SCAN). Each charge's start came from a search of many sites, shapes and spins in r²SCAN and HSE06, on an earlier build. HSE06 relaxed those starts. To find two states that a downhill path joins, one charge's structure is then given the other charge and relaxed. Each method relaxed both states at those spins, and followed each along the line through the minima, with closed shells kept unpolarised. Lower electronic states were searched for at both minima's structures, and not at the other points. The points take a looser SCF tolerance than the default, which moved a test's energy by under 0.2 meV. Where the carrier leaves its orbital on the defect, the difference of the two curves is extended as a straight line. Levels have Kumagai and Oba's correction (Phys. Rev. B 89, 195205), and count from that method's own band edges. The ions beyond the cell are added, as a second vibration that a point charge displaces, to the relaxation energies, Huang–Rhys factors, light, barriers and cross-sections. Cross-sections follow Alkauskas, Yan and Van de Walle (Phys. Rev. B 90, 075202), on each method's anharmonic curves. All take HSE06's electron–phonon coupling with the bands within 26 meV of the edge, uncorrected for the cell's charge, and a point charge's Sommerfeld factor at HSE06's harmonic mean mass. That analysis is by our own code. There is no spin–orbit coupling, dispersion term, vibrational entropy or narrowing of the gap by vibrations.", "lab_check": {"result": "This kind missed most of the marks that were set before it was compared with measurements. Only its levels passed. The figures are HSE06's, mostly for Si, Ge and GaN, and no gate oxide or silicon nitride was checked.", "levels": "Passed in HSE06 and DD-r²SCAN, and missed in the other two. 55 of 57 were found, and missed by 0.13 eV on average (10% of the gap), and by up to 0.67. DD-r²SCAN's missed by 0.13, HISS's by 0.18 and r²SCAN's by 0.28. Differences within a host missed by 0.14 eV, which is 90% of their mean size, though those over 0.2 eV had the right sign in 93% of pairs. The only three in oxides (Ga₂O₃ and ZnO) were all about 0.4 eV too shallow (34 to 71% of their depth). HSE06's gaps of GaN and AlN are 8% too narrow, and the other hybrids' 5 to 16% too wide. Oxides' gaps may be further off.", "relaxation_energies": "Missed. 20 were too large by 0.17 eV on average (53% of the measured mean), as an offset and not a factor, and the other hybrids' were larger still. In GaN about 0.07 eV of that comes from how the measured ones are defined. Changes within a host were good to 28%, and those over 0.1 eV had the right sign in 96% of pairs. Ten phonon energies were 37% too low, largely as they leave out the ions beyond the cell.", "light": "Missed. All 16 energies were too low, by 0.45 eV on average (17%; DD-r²SCAN's missed by 12% and HISS's by 11%) and by up to 1.3 in ZnO, though changes over 0.2 eV within a host all had the right sign. Ten widths in GaN were within 11% on average, but their order was unreliable.", "cross_sections": "Missed badly. 30 of 44 got a value. The 16 that release under three times their relaxation energy were off by a median factor of 10, and by up to 10⁵. The other 14 were off by a median factor of about 6,000, and by up to 10¹⁰ or more, nearly all too low, as were all 7 at attractive centres.", "barriers": "Missed. The cross-sections' own had a value for only 11, which missed by 0.02 eV on average, or as much as their size. Of the 16 classical barriers on the curves, 8 were under 0.1 eV, and the rest were 0.12 to 2.3 eV. So a high barrier or a small cross-section here doesn't show that the real capture is slow."}, "known_error": "A random sample, of 69 levels of 25 defects, was repeated in HSE06 in a cell about twice as large, at one k-point. In gaps over 2 eV the levels moved by 0.3% of the gap on average, the relaxation energies by 1.5% of their mean and the barriers by 5% of theirs. In narrower gaps those were 1.3%, 7% and 27%, the last mostly in a few cases. Cross-sections typically moved under twofold, but at worst by over 10⁵ (in Ge). By the later, fuller set of those repeats, about one in nine distances between the minima, and one in seven Huang–Rhys factors, moved by 10% or more. Searching 26 crossings in all coordinates changed their barriers by about 20% of their mean, and lowered 5 by over 0.1 eV. In a small cell, VASP's HSE06 repeated 172 sums of the two relaxation energies to 0.3% of their mean in the wider gaps, and to 0.5% in the narrower. In one more it ended in another electronic state, and was 55% higher. A barrier that rests on an extended curve is rough. Searching 61 defects again, with three times the random moves, found a lower state at 7 of their 183 stable charges (4%).", "definitions": "Q is the mass-weighted distance along the straight line from the higher charge's minimum (x = 0) to the lower's (x = 1). A charge's relaxation energy is its energy at the other's structure above its own minimum. Its phonon energy is from the cell's curvature along Q about that minimum, and its Huang–Rhys factor counts the phonons in its relaxation. A barrier on the curves is the least classical energy at which the two states meet, with the carrier at its band's edge. Tunnelling or a crossing off the line can make a real activation energy far lower, and a repulsive centre's field adds to it. Marcus's is (released − λ)²/4λ, for the mean relaxation energy λ, where the two are within twofold. A capture is inverted if it releases more than the final charge's relaxation energy. Light's energies are vertical ones, between the level and that band's edge. They're given where they lie in the gap and both charges keep the carrier on the defect, and don't show that it glows. A width is at half height, for a Gaussian. It takes one vibration along the line for all those in the cell, and so is narrower than they would give wherever soft and stiff ones both take part. A cross-section is for direct capture by many phonons alone, into one final structure, and is the coefficient over √(3kT/m), with the density-of-states mass. It leaves out capture through excited or hydrogen-like states, other vibrations, Auger capture and light, so a real one can be far larger. The carrier is taken to be in its band, though many oxides trap holes by themselves. A host's atom between the sites, with an empty site beside it, has sometimes just swung aside by about 1 Å, with its bonds whole. A small v is a vacancy.", "notes_with_values_in_HSE06_unless_they_name_another_method": ["In this host HSE06 traps a hole with no defect, about 0.11 eV from its band's edge. So a defect binds one only by as much as its level is deeper than that.", "Some of these results are doubtful; see the notes after them."], "band_gap_eV": {"HSE06": 5.72, "DD-r²SCAN": 6.58, "HISS": 6.58, "r²SCAN": 4.59}, "level_above_valence_band_eV": {"HSE06": 5.51, "DD-r²SCAN": 5.99, "HISS": 6.25, "r²SCAN": 4.64}, "distance_between_the_minima_u½Å": {"HSE06": 2.09, "DD-r²SCAN": 2.15, "HISS": 2.14, "r²SCAN": 2.01}, "longest_move_of_an_atom_Å": {"HSE06": 0.1, "DD-r²SCAN": 0.11, "HISS": 0.1, "r²SCAN": 0.1}, "part_of_each_relaxation_energy_from_ions_beyond_the_cell_eV": 0.28, "states": [{"charge": -1, "net_spin_μB": 0, "structure_in_HSE06": "One La lies on a 7-fold site of Hf, with 7 O at 2.24 to 3.17 Å. A 3-fold site of O is empty, 1.80 Å from the La.", "relaxation_energy_eV": {"HSE06": 0.81, "DD-r²SCAN": 0.86, "HISS": 0.88, "r²SCAN": 0.75}, "phonon_energy_meV": {"HSE06": 32, "DD-r²SCAN": 32, "HISS": 33, "r²SCAN": 31}, "Huang_Rhys_factor": {"HSE06": 20.0, "DD-r²SCAN": 21.0, "HISS": 22.0, "r²SCAN": 19.0}}, {"charge": -2, "net_spin_μB": 1, "structure_in_HSE06": "One La lies 0.34 Å from a 7-fold site of Hf, with 7 O at 2.24 to 3.15 Å. A 3-fold site of O is empty, 1.75 Å from the La.", "relaxation_is_a_rough_one_from_an_extended_curve_in": "HSE06 and r²SCAN", "relaxation_energy_eV": {"HSE06": 0.73, "DD-r²SCAN": 0.78, "HISS": 0.79, "r²SCAN": 0.66}, "phonon_energy_meV": {"HSE06": 31, "DD-r²SCAN": 31, "HISS": 32, "r²SCAN": 29}, "Huang_Rhys_factor": {"HSE06": 18.0, "DD-r²SCAN": 19.0, "HISS": 19.0, "r²SCAN": 16.0}}], "electron_capture": {"reaction": "La_Hf–v_O(-1) + e⁻ → La_Hf–v_O(-2)", "centre": "repulsive", "energy_released_eV": {"HSE06": 0.2, "DD-r²SCAN": 0.59, "HISS": 0.32, "r²SCAN": -0.05}, "barrier_on_the_curves_eV": {"DD-r²SCAN": 0.01, "HISS": 0.08}, "Marcus's_barrier_eV": {"HSE06": 0.1, "DD-r²SCAN": 0.02, "HISS": 0.08, "r²SCAN": 0.2}, "absorbed_light_that_frees_the_carrier_eV": {"HSE06": 1.02, "DD-r²SCAN": 1.45, "HISS": 1.2, "r²SCAN": 0.7}, "direct_multiphonon_cross_section_at_300_K_cm²": {"HSE06": 4.9e-18, "DD-r²SCAN": 1.6e-16, "HISS": 1.4e-17, "r²SCAN": 5.8e-20}, "its_range_among_the_hybrids_in_decades": 1.5, "in_HSE06": {"coupling_eV_per_u½Å": 0.045, "coupling_taken_at": "La_Hf–v_O(-2)", "Sommerfeld_factor_at_300_K": 0.009, "coefficient_at_300_K_cm³_per_s": 4.6e-11, "cross_section_cm²": {"150 K": 3.7e-19, "450 K": 1.8e-17}, "its_activation_energy_near_300_K_eV": 0.09}}, "hole_capture": {"reaction": "La_Hf–v_O(-2) + h⁺ → La_Hf–v_O(-1)", "centre": "attractive", "energy_released_eV": {"HSE06": 5.51, "DD-r²SCAN": 5.99, "HISS": 6.25, "r²SCAN": 4.64}, "barrier_on_the_curves_eV": {"HSE06": "over 2.5", "DD-r²SCAN": "over 2.5", "HISS": "over 2.5", "r²SCAN": "over 2.5"}, "Marcus's_barrier_eV": {"HSE06": "over 2.5", "DD-r²SCAN": "over 2.5", "HISS": "over 2.5", "r²SCAN": "over 2.5"}, "emitted_light_eV": {"HSE06": 4.7, "DD-r²SCAN": 5.13, "HISS": 5.38, "r²SCAN": 3.89}, "its_width_at_0_K_eV": {"HSE06": 0.48, "DD-r²SCAN": 0.49, "HISS": 0.49, "r²SCAN": 0.47}, "doubts_on_the_cross_section": "In HSE06 the capture releases over three times its relaxation energy, where one vibration gives far too little, and other routes usually take over. The coupling along the line is very weak, as it is where symmetry forbids it, so other vibrations, or a band just past the edge, may carry the capture. An attractive centre often captures much faster through its hydrogen-like states.", "direct_multiphonon_cross_section_at_300_K_cm²": {"HSE06": "under 1e-24", "DD-r²SCAN": "under 1e-24", "HISS": "under 1e-24", "r²SCAN": "under 1e-24"}, "in_HSE06": {"coupling_eV_per_u½Å": 0.0013, "coupling_taken_at": "La_Hf–v_O(-2)", "Sommerfeld_factor_at_300_K": 30.0}}, "agreement_between_methods": {"the_level_lies": {"in the gap's upper half": "HSE06, DD-r²SCAN and HISS", "outside the gap": "r²SCAN"}, "the_lower_barrier_on_the_curves_is": {"the electron's": "HSE06, DD-r²SCAN, HISS and r²SCAN"}, "the_electron's_capture_is": {"not inverted": "HSE06, DD-r²SCAN, HISS and r²SCAN"}, "the_hole's_capture_is": {"inverted": "HSE06, DD-r²SCAN, HISS and r²SCAN"}, "range_of_λ_among_the_hybrids_as_percent_of_its_mean": 8}, "atoms_in_HSE06": {"orbital_that_takes_the_carrier": "By Löwdin's projections at x = 0.5 and one k-point, which can make like atoms differ, it has 38% on Hf1 (mostly d), 14% on Hf3 (mostly d), 7% on Hf2 (mostly d) and 7% on La1 (mostly d), and 6% on the half of the atoms that is furthest from the defect.", "bonds_and_near_distances_that_change_most_Å_from_-1_to_-2": ["La1–Hf1 3.585 → 3.487", "Hf2–Hf1 3.329 → 3.231", "O12–Hf1 2.351 → 2.439", "Hf4–O11 2.254 → 2.168", "Hf3–O8 2.244 → 2.170", "O11–Hf1 2.148 → 2.207", "O9–Hf1 2.075 → 2.130", "Hf3–O13 2.042 → 2.095", "Hf2–La1 3.277 → 3.242"], "shortest_distances_between_a_vacancy's_neighbours_Å": ["Hf–La 3.28 → 3.24 (3.31 in the perfect crystal)", "Hf–Hf 3.33 → 3.23 (3.41 in the perfect crystal)", "La–Hf 3.59 → 3.49 (3.91 in the perfect crystal)"], "columns": "atom | place at x = 0, in Å from the defect's middle | move to x = 1, in Å | moments at x = 0 and 1, in μB | Bader charges likewise", "nearest_atoms": ["La1 | 0.76 0.45 0.18 | -0.04 -0.01 0.02 | 0.00 0.05 | 2.02 1.99", "Hf1 | -1.93 -1.91 0.44 | 0.01 0.07 -0.02 | 0.00 0.39 | 2.11 1.84", "Hf2 | -1.55 0.17 -2.13 | 0.00 -0.03 0.03 | 0.00 0.05 | 2.31 2.22", "O1 | -0.24 2.33 0.86 | 0.02 0.03 -0.01 | 0.00 0.00 | -1.35 -1.35", "O2 | 1.79 -0.99 1.65 | 0.00 0.00 0.00 | 0.00 0.00 | -1.39 -1.40", "O3 | 0.13 1.28 -1.94 | -0.01 -0.01 0.02 | 0.00 0.00 | -1.36 -1.36", "O4 | 2.17 -1.04 -1.14 | 0.00 0.00 0.00 | 0.00 0.00 | -1.40 -1.40", "O5 | 2.14 1.73 1.85 | 0.00 0.00 0.00 | 0.00 0.00 | -1.40 -1.40", "O6 | 2.58 1.78 -0.95 | -0.01 -0.01 0.01 | 0.00 0.00 | -1.40 -1.41", "O7 | -1.06 -1.14 2.23 | 0.00 -0.02 0.02 | 0.00 0.02 | -1.39 -1.40", "O8 | -3.11 -0.94 -1.13 | -0.07 0.01 -0.03 | 0.00 0.03 | -1.43 -1.44", "O9 | -0.17 -2.95 0.74 | 0.01 -0.01 0.02 | 0.00 0.02 | -1.38 -1.39", "O10 | -0.34 -1.33 -2.78 | 0.04 0.04 -0.07 | 0.00 0.03 | -1.38 -1.38", "O11 | -3.47 -0.84 1.50 | -0.08 -0.02 0.06 | 0.00 0.03 | -1.42 -1.44", "Hf3 | -4.13 0.65 0.09 | 0.08 -0.03 0.01 | 0.00 0.14 | 2.76 2.67", "O12 | -3.03 -3.53 1.74 | -0.02 -0.02 0.01 | 0.00 0.01 | -1.41 -1.41", "Hf4 | -4.57 -2.40 2.70 | 0.01 0.00 0.00 | 0.00 0.01 | 2.76 2.76", "O13 | -5.32 2.14 0.82 | 0.02 -0.01 0.00 | 0.00 0.00 | -1.36 -1.37"]}, "curves_in_HSE06": {"columns": "x | Q in u½Å | the cell's energy in eV above its own minimum, of La_Hf–v_O(-1) | of La_Hf–v_O(-2). Brackets mark a point that the curve leaves out, as one charge's electrons are changing their state there or before it, and a dash one that wasn't obtained.", "points": ["-2.32 | -4.84 | 2.578 | –", "-1.68 | -3.50 | 1.389 | –", "-1.09 | -2.26 | 0.594 | –", "-0.52 | -1.08 | 0.137 | (0.613)", "0.00 | 0.00 | 0.000 | (0.417)", "0.25 | 0.52 | 0.033 | 0.253", "0.50 | 1.04 | 0.131 | 0.117", "0.75 | 1.57 | 0.296 | 0.030", "1.00 | 2.09 | 0.528 | 0.000", "1.54 | 3.22 | 1.268 | 0.149", "2.08 | 4.35 | 2.326 | 0.609", "2.63 | 5.49 | 3.726 | 1.406", "3.20 | 6.68 | 5.537 | 2.605"]}, "host_crystal": {"primitive_cell_Å": ["5.1136 0.0000 -0.0068", "0.0000 5.1816 0.0000", "-0.8647 0.0000 5.2237"], "supercell_matrix": [[-1, 2, -1], [1, 2, 1], [2, -1, -1]], "nearest_image_Å": 12.4, "means_over_directions_in_r²SCAN": {"optical_permittivity": 4.55, "static_permittivity": 17.6, "mean_longitudinal_optical_phonon_meV": 83}, "masses_of_one_band_and_valley_in_HSE06": {"electron": {"density_of_states": 1.6, "harmonic_mean": 1.3}, "hole": {"density_of_states": 3.1, "harmonic_mean": 2.7}}}, "notes_on_the_results": {"notes_with_values_in_HSE06_unless_they_name_another_method": ["In r²SCAN the level lies outside the gap, so one of the two charges would give up its carrier to a band."]}, "run_times": ["HSE06 relaxation and search for lower electronic states in our DFT code, 3 runs (143 atoms): 34 to 35 s each on one H100.", "HSE06 in our DFT code: both charges' relaxations, the points of both curves, and the searches for lower electronic states (143 atoms): 232 s on one H100.", "HSE06 relaxation of the perfect supercell, and band edges in the primitive cell, in our DFT code (144 atoms): 19 s on one H200.", "HSE06 electron–phonon couplings with the band edges in our DFT code (143 atoms): 225 s on one H100.", "DD-r²SCAN in our DFT code: both charges' relaxations, the points of both curves, and the searches for lower electronic states (143 atoms): 337 s on one H100.", "DD-r²SCAN relaxation of the perfect supercell, and band edges in the primitive cell, in our DFT code (144 atoms): 17 s on one H200.", "HISS in our DFT code: both charges' relaxations, the points of both curves, and the searches for lower electronic states (143 atoms): 290 s on one H100.", "HISS relaxation of the perfect supercell, and band edges in the primitive cell, in our DFT code (144 atoms): 49 s on one H200.", "r²SCAN in our DFT code: both charges' relaxations, the points of both curves, and the searches for lower electronic states (143 atoms): 2,133 s on 32 vCPUs (Intel Xeon).", "r²SCAN relaxation of the perfect supercell, and band edges in the primitive cell, in our DFT code (144 atoms): 20 s on 32 vCPUs (AMD EPYC)."]}